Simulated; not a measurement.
{"formula": "ZrMo2O8", "space_group": "Pmn2_1", "property": "quasiparticle band gap", "method": {"name": "G₀W₀ from r²SCAN, without phonons or spin–orbit coupling, but for the values that name the coupling", "program": "dft", "known_error": "In our tests on 47 oxides of early transition metals, G₀W₀ from r²SCAN was nearly always too wide: by 0.3 eV on average against ten band gaps, and by 1.2 against 37 edges of absorption. With Ti, V or Cr that is probably partly because our basis is incomplete."}, "notes": ["For the gap with spin–orbit coupling, each band edge is moved as the coupling moves it in r²SCAN.", "Excitons absorb light below this gap: by some tens of meV in a covalent semiconductor, by up to several tenths of an eV in an oxide, and by 1 to 4 eV where molecular ions or separate groups, such as NO₂⁻ or VO₄³⁻, hold them.", "The DFT code gives the quasiparticle levels, and our own scripts extrapolate them in plane waves and k-points and interpolate them onto a denser mesh of k-points.", "Coordinates of k are in the reciprocal axes of the conventional cell.", "The remaining notes are on the crystal's structure and ground state.", "A real form can lie above another if it is made at high pressure or temperature. DFT can also misrank two forms, as r²SCAN puts rutile above anatase, and hcp Co above bcc."], "caution": "The crystal's structure or ground state is in some doubt; see the notes after the results.", "structure": {"cell": {"a": 5.908, "b": 7.342, "c": 9.194}, "sites": [["Zr", "2a", 0, 0.2389, 0], ["Mo", "2a", 0, 0.078, 0.4012], ["Mo", "2a", 0, 0.5459, 0.676], ["O", "2a", 0, 0.1268, 0.2119], ["O", "2a", 0, 0.2756, 0.4991], ["O", "2a", 0, 0.3494, 0.7951], ["O", "2a", 0, 0.7238, 0.7929], ["O", "4b", 0.2433, 0.9453, 0.447], ["O", "4b", 0.2455, 0.4196, 0.0725]], "relaxed_in": "r²SCAN", "starting_structure": "a calculated one from the Materials Project"}, "values": {"band_gap_eV": 5.44, "gap_type": "indirect", "valence_top_at": "zone-boundary point k = (0.5, 0, 0.5)", "conduction_bottom_at": "zone-boundary point k = (0, 0.5, 0)", "least_direct_gap_eV": 5.58, "least_direct_gap_at": "zone-boundary point k = (0, 0.5, 0)", "numerical_error_eV": 0.07, "quasiparticle_weight_at_valence_top": 0.74, "quasiparticle_weight_at_conduction_bottom": 0.79, "gap_between_the_same_states_in_r²SCAN_eV": 3.62, "gap_between_the_same_states_with_bare_exchange_eV": 13.7, "band_gap_with_spin_orbit_eV": 5.43, "least_direct_gap_with_spin_orbit_eV": 5.58}, "ground_state": {"method": "r²SCAN", "program": "dft", "energy_above_hull_meV_per_atom": 8, "band_gap_eV": 3.62, "magnetic_order": "none"}, "notes_on_the_results": {"notes": ["On 16 k-points, with the screening and the empty bands cut off at 100 eV, G₀W₀'s gap is an unconverged 5.25 eV. Extrapolating the mesh, from 8 and 16 points, changes that by −0.01 eV. Extrapolating the basis, by runs with harder PAW files and cutoffs of up to 260 eV on a coarser mesh, and by a remainder that is fitted to higher cutoffs in small cells, changes it by +0.20 eV. The numerical error is about ±0.07 eV, mostly from the basis.", "Spin–orbit coupling changes r²SCAN's gap by under 0.02 eV.", "The remaining notes are on the crystal's structure and ground state.", "The crystal lies 8 meV per atom above another structure of this formula, a measured one (COD 1540280) in space group C2/c."]}, "run_times": {"this_property": ["G₀W₀@r²SCAN quasiparticle energies with their ground state, 3 runs (22 atoms): from 29 s (2 k-points, 994 bands, 100 eV screening cutoff) to 3.0 min (8 k-points, 994 bands, 100 eV screening cutoff) on 4 vCPUs (AMD EPYC), summing to 4.2 min.", "G₀W₀@r²SCAN quasiparticle energies with their ground state, 2 runs (22 atoms): 30 s (2 k-points, 2,007 bands, 165 eV screening cutoff) and 2.5 min (16 k-points, 994 bands, 100 eV screening cutoff) on 16 vCPUs (AMD EPYC).", "G₀W₀@r²SCAN quasiparticle energies with their ground state (22 atoms, 2 k-points, 3,884 bands, 260 eV screening cutoff): 70 s on 60 vCPUs (Intel Xeon).", "r²SCAN single point with band energies (22 atoms, 24 k-points, bands at 2 k-points): 13 s on 4 vCPUs (AMD EPYC).", "r²SCAN+SOC single point with band energies (22 atoms, 24 k-points, with a search for the band edges over many further k-points): 26 s on 16 vCPUs (AMD EPYC).", "Together these used 2.4 vCPU-hours."]}}